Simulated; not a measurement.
{"formula": "Zn3Co2Al4O12", "space_group": "C2/m", "property": "spin–orbit splittings at the band edges", "method": {"name": "r²SCAN with spin–orbit coupling", "program": "dft", "known_error": "In our tests on 11 semiconductors with no atom heavier than tellurium, r²SCAN's split-off energies were typically 5% under the measured ones (in Carrier and Wei, arXiv:cond-mat/0403409), while its gaps are usually too narrow, and its spin splittings have had only one test against measurement (Sakano et al., arXiv:1205.3005)."}, "notes": ["The bands, and so the gap, were made self-consistent with spin–orbit coupling, with no atom moved.", "The crystal has an inversion, which with time reversal keeps every level twofold, so no band's spins are split.", "Coordinates of k are in the reciprocal axes of the conventional cell.", "The remaining notes are on the crystal's structure and ground state.", "In a compound of low-spin Fe, Co or Ni without moments, the gap in r²SCAN+U can be too wide as well as too narrow."], "structure": {"cell": {"a": 18.954, "b": 5.699, "c": 8.071, "beta": 115.07}, "sites": [["Zn", "4i", 0.0837, 0, 0.7114], ["Zn", "4i", 0.2489, 0, 0.622], ["Zn", "4i", 0.4174, 0, 0.0456], ["Co", "2a", 0, 0, 0], ["Co", "2d", 0, 0.5, 0.5], ["Co", "4i", 0.3331, 0, 0.3334], ["Al", "4e", 0.25, 0.25, 0], ["Al", "4i", 0.1666, 0, 0.1664], ["Al", "8j", 0.0834, 0.2503, 0.3333], ["O", "4i", 0.0101, 0, 0.2481], ["O", "4i", 0.157, 0, 0.3928], ["O", "4i", 0.176, 0, 0.9399], ["O", "4i", 0.3233, 0, 0.0854], ["O", "4i", 0.343, 0, 0.5812], ["O", "4i", 0.4899, 0, 0.7274], ["O", "8j", 0.0842, 0.2234, 0.0986], ["O", "8j", 0.0834, 0.2762, 0.5679], ["O", "8j", 0.2489, 0.2234, 0.234]], "relaxed_in": "r²SCAN+U (U = 2.3 eV on Co)", "starting_structure": "a guess, made by putting other elements into another crystal's structure, and relaxing or resizing it with learned potentials"}, "values": {"r²SCAN_gap_without_the_coupling_eV": 2.04, "r²SCAN_gap_with_the_coupling_eV": 2.03, "valence_top_at": "zone-boundary point k = (1, 0, 0)", "conduction_bottom_at": "zone-boundary point k = (1, 0, 0)", "valence_spin_splitting_meV": 0, "valence_spin_splitting_coefficient_α_eV_Å": 0, "conduction_spin_splitting_meV": 0, "conduction_spin_splitting_coefficient_α_eV_Å": 0}, "ground_state": {"method": "r²SCAN+U", "program": "dft", "energy_above_hull_meV_per_atom": 0, "magnetic_order": "none"}, "notes_on_the_results": {"notes": ["Without the coupling, neither edge is a threefold level that lies clear of the other bands, so no split-off energy is given."]}, "run_times": {"this_property": ["r²SCAN single point (42 atoms, 24 k-points): 25 s on 4 vCPUs (Intel Xeon).", "r²SCAN single point (42 atoms, 120 k-points): 18 s on 16 vCPUs (Intel Xeon).", "r²SCAN single point with band energies, 2 runs (42 atoms, 24 k-points): 25 s (bands at 41 k-points) and 36 s (bands at 74 k-points) on 16 vCPUs (Intel Xeon).", "r²SCAN+SOC single point with band energies (42 atoms, 24 k-points, with a search for the band edges over many further k-points): 33 s on 16 vCPUs (Intel Xeon).", "Together these used 32 vCPU-minutes."]}}